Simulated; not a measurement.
{"formula": "CeGa", "space_group": "Cmcm", "property": "electric field gradients and quadrupole couplings", "method": {"name": "r²SCAN", "program": "dft", "known_error": "In our tests on 74 crystals, none a known magnet or with a U, 83 quadrupole couplings lay typically 10% from the measured ones, but small ones can be far off, and in four salts with nearly degenerate d orbitals Fe's Mössbauer splittings were mostly 1.6 to 3 times too large."}, "notes": ["The gradients are for atoms at rest. Vzz is the tensor's principal value of largest size. A coupling is the size of eQVzz/h, for the isotope's tabulated quadrupole moment Q (Stone, IAEA, INDC(NDS)-0833, 2021).", "Spin–orbit coupling is left out, which can move the gradients at and beside Ce. In our tests it moved some heavy elements' by next to nothing, and Bi's in Bi₂Se₃ by over half.", "The gradients are those of the magnetic state, whose order, uneven filling of the orbitals or slight distortion can give a site a gradient or an asymmetry that the structure's symmetry forbids. Where it makes a site's atoms differ, the largest is given. An NQR line leaves out the hyperfine field of that order, which would split it.", "The remaining notes are on the crystal's structure and ground state.", "r²SCAN leaves the 4f electron of trivalent Ce at the Fermi level, which can make an insulator a metal. A partly filled 4f shell has several states in r²SCAN, and a calculation can end in one that is up to 0.1 eV per atom above the lowest.", "r²SCAN can give a metal moments that are too large, or that the real one lacks, and can choose the wrong order."], "caution": "Some of these results are doubtful; see the notes after them.", "structure": {"cell": {"a": 4.478, "b": 11.274, "c": 4.176}, "sites": [["Ce", "4c", 0, 0.1423, 0.25], ["Ga", "4c", 0, 0.4319, 0.25]], "relaxed_in": "r²SCAN", "starting_structure": "a calculated one from the Materials Project"}, "values": {"sites": {"Ce": {"Vzz_1e21_V_per_m2": null}, "Ga": {"Vzz_1e21_V_per_m2": -2.49, "asymmetry": 0.82, "Vzz_axis": "along a", "isotope": "69Ga", "quadrupole_coupling_size_MHz": 10.3, "highest_NQR_line_MHz": 5.7}}}, "ground_state": {"method": "r²SCAN", "program": "dft", "energy_above_hull_meV_per_atom": 0, "magnetic_order": "ferromagnetic", "kind_of_order_is_decided_in_this_method": false}, "notes_on_the_results": {"notes": ["In 10²¹ V/m², Vzz comes out as −3.37 (asymmetry 0.14) at Ce. That isn't given as a value, since the f shell may be partly filled, and this calculation can't be relied on for which of its orbitals are filled.", "By Löwdin's projections, Ga's p orbital along the axis of Vzz holds 0.84 electrons, and the two across it 0.77 each on average. These counts move charge from anions to cations, so they compare only between sites with like neighbours, and to about 0.03 electron. In our tests an imbalance of under 0.2 electron followed the gradient poorly.", "Where the asymmetry is near 1, Vzz's sign and axis say little.", "The remaining notes are on the crystal's structure and ground state.", "Learned potentials relaxed some other structures of this formula and put them higher, and DFT didn't calculate them, so one may still be lower.", "The magnetic order is undecided, since the lowest states are too close to rank with confidence."]}, "run_times": {"this_property": ["r²SCAN single point with electric field gradients, 2 runs (4 atoms, spin-polarised): 97 s (3,840 k-points) and 2.3 min (9,600 k-points) on 16 vCPUs (AMD EPYC).", "r²SCAN single point (4 atoms, 2,048 k-points, spin-polarised): 68 s on 16 vCPUs (AMD EPYC).", "Together these used 81 vCPU-minutes."]}}